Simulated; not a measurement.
{"formula": "CaCu2Si2", "space_group": "I4/mmm", "property": "phonon-limited electrical resistivity", "method": {"name": "Harmonic phonons and their coupling to the electrons by linear response in r²SCAN, without spin–orbit coupling, and then the Boltzmann equation, whose result our own script scales to the converged plasma energy", "program": "dft", "known_error": "In our tests it gave 0.35 to 1.6 times the measured resistivities of 37 compounds, and typically 0.85 times."}, "notes": ["The mesh of phonons stands for a supercell 11 Å wide. The electrons' smearing of 0.4 eV, with which the phonons were calculated, can hide a weak charge-density wave. For the sums over the Fermi surface, the phonons and their coupling were interpolated onto a much denser mesh.", "The resistivity that is given without an axis is the inverse of the conductivity's mean over directions, the mean free path is a mean too, and the plasma energy a root mean square.", "In our tests on 20 superconductors, λ in r²SCAN was typically 1.5 times the value inferred from experiment."], "values": {"resistivity_300K_microohm_cm": 8.5, "resistivity_by_axis_300K_microohm_cm": {"a": 9.7, "c": 6.9}, "resistivity_rise_300K_percent_per_K": 0.39, "resistivity_77K_microohm_cm": 1.0, "resistivity_of_8nm_wire_along_best_of_three_axes_300K_microohm_cm": 17, "current_weighted_mean_free_path_300K_nm": 15, "drude_lifetime_300K_fs": 16, "electronic_thermal_conductivity_by_wiedemann_franz_300K_W_per_m_K": 86, "plasma_energy_eV": 6.0, "plasma_energy_by_axis_eV": {"a": 5.6, "c": 6.6}, "root_mean_square_fermi_speed_1e6_m_per_s": 0.87, "states_of_both_spins_at_fermi_level_per_eV_per_atom": 0.29, "electron_phonon_coupling_lambda": 0.27, "transport_electron_phonon_coupling": 0.28, "phonon_energy_below_which_half_of_the_transport_coupling_lies_meV": 19, "phonon_energy_below_which_half_of_the_resistivity_at_77K_lies_meV": 14}, "structure": {"cell": {"a": 4.035, "c": 9.855}, "sites": [["Ca", "2a", 0, 0, 0], ["Cu", "4d", 0, 0.5, 0.25], ["Si", "4e", 0, 0, 0.3798]], "relaxed_in": "r²SCAN", "starting_structure": "a measured one from the Crystallography Open Database"}, "ground_state": {"method": "r²SCAN", "program": "dft", "energy_above_hull_meV_per_atom": 0, "magnetic_order": "none"}, "notes_on_the_results": {"notes": ["In μΩ cm, the resistivity is 1207 times the transport coupling, λ_tr, over the square of the plasma energy in eV, times 0.91 for how fully 300 K excites the phonons, and times 0.98 for the rest: the current favours the states that scatter least, and the bands change within kT of the Fermi level. The rise with temperature and the value at 77 K are by Ziman's formula, which at 77 K lay 10 to 80% above the full Boltzmann equation in our tests.", "The wire is a square one along c, the best of three directions at right angles, whose walls scatter every electron diffusely. Wires in other directions may differ: in our two tests on cubic metals, they gave up to 7% more in NiAl, and about twice as much in ReO₃.", "The mean free path isn't scaled to the converged plasma energy, and its convergence with the mesh for the Fermi surface wasn't checked. With an eighth of the points on the mesh for the Fermi surface, the resistivity comes out 2% higher, and changes by up to 2% along single directions, and the wire's differs by under 1%. The full mesh's density of states is within 3% of the converged one. The phonons' own mesh wasn't refined. At q = (0.5, 0, 0.5) in the reciprocal axes of the cell that is given, where a distortion would double the primitive cell, the phonons are merely interpolated, so an instability there could be missed."]}, "run_times": {"this_property": ["r²SCAN single point, 2 runs (5 atoms): 5 s (128 k-points) and 8 s (1,125 k-points) on 4 vCPUs (AMD EPYC).", "r²SCAN relaxation (5 atoms, 512 k-points, 5 steps): 10 s on 4 vCPUs (AMD EPYC).", "r²SCAN DFPT electron–phonon coupling with its ground state, Boltzmann resistivity and Eliashberg equations (5 atoms, 432 k-points, 16-point q-mesh, 8,192-point fine k- and q-mesh): 53 min on 16 vCPUs (AMD EPYC).", "Together these used 14 vCPU-hours."]}}